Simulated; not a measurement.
{"material": "amorphous Al₅₈Ti₄₂ oxide", "nominal_atomic_percent": {"Al": 21.4, "O": 63.1, "Ti": 15.5}, "how_its_cells_were_made": "The learned potential PET-MAD-S 1.6 cooled 6 melts of about 102 atoms (starting temperature 3100 to 3500 K) at 68 to 77 K/ps, with its pressure corrected to DFT's, to 45% of their starting temperature, and then to 300 K in a few ps. VASP, in r²SCAN+rVV10 without spin, then relaxed each glass's atoms and volume at 0 K. Springs kept the hot anions from pairing. So fast a quench leaves more disorder than a real glass has, and the composition may really crystallise or unmix.", "cell": "Number 1 of 6. One cell's values scatter about the glass's.", "atoms_in_the_cell": {"Al": 22, "O": 65, "Ti": 16}, "structure": {"method": "A learned potential's quench, last relaxed in r²SCAN+rVV10 by our DFT code.", "cubic_cell_side_angstrom": 10.449, "positions_angstrom": {"Al": [[6.08, 7.29, 8.28], [1.62, 6.69, 4.49], [7.79, 0.46, 3.53], [0.95, 0.84, 9.21], [2.15, 8.95, 0.8], [5.59, 8.74, 4.94], [5.15, 2.32, 2.58], [0.37, 8.84, 7.29], [5.86, 3.05, 10.18], [3.63, 6.74, 7.3], [9.64, 9.77, 0.87], [6.37, 10.1, 10.31], [2.96, 2.9, 0.48], [6.75, 5.89, 0.85], [0.3, 3.14, 7.58], [9.02, 6.26, 3.52], [3.89, 6.13, 10.32], [2.67, 9.0, 5.54], [0.08, 9.32, 3.4], [8.26, 4.92, 8.62], [10.18, 4.09, 4.46], [7.81, 3.38, 2.3]], "O": [[5.13, 5.86, 7.24], [6.44, 7.87, 6.21], [4.63, 2.43, 0.91], [5.24, 6.36, 1.81], [2.39, 0.53, 5.1], [6.08, 1.44, 5.7], [7.1, 9.52, 4.42], [4.71, 8.0, 3.62], [10.41, 9.89, 5.7], [1.57, 8.49, 4.18], [1.82, 4.03, 7.84], [10.3, 9.97, 8.56], [0.69, 5.97, 10.44], [2.5, 5.83, 3.2], [7.48, 6.21, 7.78], [6.57, 1.44, 10.14], [8.65, 4.33, 3.52], [2.4, 1.97, 9.5], [8.95, 8.48, 7.08], [0.61, 7.12, 7.72], [3.11, 4.75, 0.76], [1.06, 3.44, 0.68], [4.44, 8.15, 8.03], [2.91, 6.14, 8.81], [0.29, 0.76, 0.52], [0.17, 5.75, 4.79], [3.24, 9.68, 2.03], [3.65, 2.88, 6.12], [5.49, 5.67, 4.71], [10.02, 2.2, 8.96], [1.16, 1.46, 7.27], [4.34, 1.19, 3.66], [10.42, 6.1, 2.29], [4.31, 9.64, 5.62], [9.9, 4.64, 8.11], [8.28, 5.7, 10.21], [7.48, 3.42, 9.19], [2.4, 1.88, 1.91], [9.02, 10.18, 2.51], [6.19, 9.28, 1.45], [9.0, 2.58, 1.24], [7.41, 3.84, 6.38], [3.96, 0.92, 7.6], [4.66, 10.02, 9.9], [6.88, 1.91, 2.83], [0.73, 3.6, 3.08], [4.57, 3.5, 9.01], [6.86, 8.85, 8.98], [2.1, 9.21, 7.17], [0.71, 0.73, 3.38], [9.29, 8.29, 10.37], [10.33, 3.0, 5.82], [0.61, 8.88, 1.68], [9.41, 8.03, 3.98], [8.67, 1.36, 4.81], [2.83, 7.06, 5.77], [8.34, 0.05, 10.27], [5.64, 6.38, 9.88], [4.59, 3.84, 3.18], [2.08, 9.78, 9.71], [8.0, 0.87, 7.69], [8.02, 6.38, 5.03], [3.28, 7.6, 0.68], [6.65, 4.1, 1.16], [8.0, 6.59, 2.01]], "Ti": [[0.41, 2.13, 1.8], [8.2, 8.18, 5.43], [4.24, 1.24, 5.73], [1.37, 4.99, 1.75], [3.59, 9.75, 8.55], [9.47, 6.72, 0.69], [8.46, 1.97, 9.92], [8.44, 9.7, 8.44], [6.62, 5.55, 6.14], [4.75, 8.33, 1.87], [7.65, 2.02, 6.21], [3.3, 2.78, 7.98], [1.04, 5.7, 8.63], [4.42, 5.56, 3.31], [2.68, 0.58, 3.12], [0.58, 1.09, 5.54]]}}, "density": {"method": "The volume that VASP's r²SCAN+rVV10 gave after the learned potential's quench.", "known_error": "It was 4% from the measured density (root mean square) in 45 oxide glasses and dense films.", "g_per_cm3": 3.49}, "thermal_conductivity": {"method": "Calculated by the harmonic theory of Allen and Feldman, in r²SCAN+rVV10 without spin, by our plane-wave PAW DFT code. That relaxed the cell's atoms again at its volume, to 0.003 eV/Å, and found its force constants by perturbation theory, at 500 eV and Γ. They were interpolated to 4×4×4 wavevectors, with the long-ranged forces of the Born charges. A mode's diffusivity sums its couplings to the others by the heat flux, and we gave that sum's delta function a Gaussian's standard deviation of 1.4 meV, which is four spacings of the lower half of the modes. The modes have Bose–Einstein statistics, and the structure is frozen at every temperature. Anharmonicity, the long free paths of sound waves, any electrons' heat and a film's interfaces are left out.", "known_error": "It usually reads low, and it failed its check on films. For about 55 bulk oxide glasses at room temperature, it gave a median 0.8 of the measured value, and 0.65 to 1.1 for eight in ten. About a quarter of those were measured as diffusivities, which we multiplied by our own heat capacities. For 19 oxide and nitride films the median was 0.8 too, but that range was 0.5 to 1.6, and it predicted the changes between one laboratory's films no better than assuming none. In–Zn and In–Ga–Zn oxides read 0.45 to 0.75, and no oxide of Hf or Zr could be checked. Other temperatures are nearly unchecked, and the cold values can be much lower still, as Si₃N₄'s was at 100 K.", "at_300_k_w_per_m_k": 1.35, "along_x_y_and_z_at_300_k_w_per_m_k": [1.46, 1.32, 1.27], "by_temperature_w_per_m_k": {"100 K": 0.538, "150 K": 0.837, "200 K": 1.06, "250 K": 1.23, "300 K": 1.35, "400 K": 1.5, "500 K": 1.59, "600 K": 1.65}}, "dielectric_response": {"method": "Perturbation theory in r²SCAN+rVV10 by our DFT code, on a shifted 2×2×2 mesh, with the ions' part from the harmonic modes at Γ. One soft mode can dominate that part in a cell.", "known_error": "These weren't themselves checked against measurements. In 356 oxide cells both constants were a median 2% above those of a method in VASP, whose static constant erred by about 25% against measured oxides. That one was 1.6 to 1.8 times too high for five of nine films with much La or Zr, and only 0.4 to 0.6 of the four highest measured constants, those of Nb₂O₅, SrTa₂O₆, LaLuO₃ and a bismuth borate.", "electronic_dielectric_constant": 3.88, "static_dielectric_constant": 13.5, "mean_born_charges_e": {"Al": 3.05, "O": -2.15, "Ti": 4.54}}, "run_times": ["r²SCAN+rVV10 relaxation, perturbation theory with a field and Allen–Feldman sums in our DFT code (103 atoms): 421 s on 16 vCPUs (AMD EPYC)."]}